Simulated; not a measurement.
{"formula": "ScTi2AlC", "space_group": "P4/mmm", "property": "optical response and colour of a metal", "method": {"name": "r²SCAN", "program": "dft", "known_error": "In our tests on 21 metals, its reflectance near 633 nm missed the measured one by 4 percentage points in the median, but by 19 to 28 in copper, TiN and AuAl₂, and in an earlier test by 38 in VN."}, "notes": ["The spectrum is that of independent particles, without local fields or spin–orbit coupling. The free electrons' damping isn't calculated, but taken as 0.1 eV. The transitions between bands are smeared by 0.1 eV, and their lifetimes, which would smooth peaks and dips, are left out.", "A reflectance is a flat surface's at normal incidence, and the colour is that of its mirror reflection in daylight. They and ε are means over polarisations. The film is free-standing and has that mean ε, and the sunlight is AM1.5G. The sphere is far smaller than the wavelength, and a value for a range is a mean over photon energy.", "The lowest plasmon is taken as the first energy at which ε₁ rises through zero with an ε₂ under 2, or under 5 if that zero is sharp. The strongest peak of energy loss can lie far higher. Over 8 eV ε₁ often grazes zero, so the plasmon can be many eV wide, and another zero could have counted. Its energy hasn't been tested against measurement."], "values": {"unscreened_plasma_energy_of_free_electrons_eV": 3.47, "least_unscreened_plasma_energy_over_polarisations_eV": 3.41, "polarisation_of_plasmon_and_onset": "none, as they are those of the mean ε", "lowest_plasmon_eV": 16.11, "interband_onset_eV": null, "reflectance_percent": {"450 nm": 52, "550 nm": 50, "633 nm": 50, "650 nm": 50}, "permittivity_at_633_nm": {"ε1": 12, "ε2": 23}, "interband_ε2": {"0.5 eV": 3.9, "0.75 eV": 7.8, "1 eV": 9.5, "1.25 eV": 11, "1.5 eV": 14, "2 eV": 22, "3 eV": 17, "5 eV": 8.9}, "colour_CIELAB": {"L*": 77, "a*": -1, "b*": -2, "C*": 3}, "sunlight_absorbed_by_an_opaque_piece_percent": 52, "daylight_through_a_10_nm_film_percent": 20, "width_of_hyperbolic_range_eV": 0.0, "absorption_of_a_small_sphere_in_water_um2_per_um3": {"400 to 700 nm": 11, "700 to 1350 nm": 3.6}, "mean_interband_ε2_from_800_to_2500_nm": 9.7}, "structure": {"cell": {"a": 4.209, "c": 4.405}, "sites": [["Sc", "1a", 0, 0, 0], ["Ti", "2e", 0, 0.5, 0.5], ["Al", "1c", 0.5, 0.5, 0], ["C", "1b", 0, 0, 0.5]], "relaxed_in": "r²SCAN", "starting_structure": "a calculated one from the Alexandria database"}, "ground_state": {"method": "r²SCAN", "program": "dft", "energy_above_hull_meV_per_atom": 39, "magnetic_order": "none"}, "notes_on_the_results": {"notes": ["The free electrons' plasma energy is 3.47 eV (3.4 across c and 3.6 along c). The mean ε₁ first rises through zero at 0.68 eV, but with an ε₂ of 11 that is too damped to count as a plasmon. The lowest zero that is sharp, or has little loss, is the plasmon at 16.11 eV.", "Up to 8 eV, the mean ε₂ of the transitions between bands has local peaks of 24 at 2.4 eV and 10 at 5.4 eV. It is already over 1 at 0.3 eV, the lowest energy that is looked at, so no onset is given. A clear window, in which it stays under 1 just above the plasmon, is looked for only where the plasmon lies under 5 eV.", "At 633 nm, by axis, ε is 12 + 17i across c and 12 + 36i along c. Depending on the polarisation, it reflects 46% across c and 59% along c, a contrast of 14 points by the unrounded values.", "Between 0.5 and 5 eV, a small sphere of it in water absorbs with its most prominent peak at 0.66 eV, where its cross-section for each volume is 6.2 μm² per μm³ and ε is −4.7 + 9.7i for the polarisation that absorbs most. By 5 eV that cross-section has risen further, to 49. The sphere's plasmon needs ε₁ near −3.5 and a small ε₂.", "From 4.08 eV to 4.99 eV, ε₁ is negative for one polarisation and positive for another, and that is the widest of several such stretches. But to count as hyperbolic it has to be larger in size than ε₂ in both, and no such range is 0.05 eV wide. Within that stretch it comes nearest at 4.32 eV, where ε is 2.2 + 9.1i across c and −2.9 + 8.8i along c."]}, "run_times": {"this_property": ["r²SCAN single point with independent-particle optics (5 atoms, 700 k-points, 175-point k-mesh for the optics, 62 bands, k·p interpolation between the k-points): 25 s on 4 vCPUs (AMD EPYC)."]}}